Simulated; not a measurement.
{"material": "amorphous Al₇₄Y₁₆B₁₀ oxynitride with 49% N", "family": "silicate glasses and oxynitrides", "design": {"base": "Al", "second": "Y", "second_percent": 16, "third": "B", "third_percent": 10, "fourth": null, "fourth_percent": 0, "nitrogen": 49}, "nominal_atomic_percent": {"Al": 33.56, "B": 4.54, "N": 26.78, "O": 27.87, "Y": 7.26}, "method": "One cell of this glass, which learned potentials quenched from the melt and DFT then relaxed. One cell's values scatter about the glass's. Springs kept the hot anions from pairing. So fast a quench leaves more disorder than a real glass has, and the composition may really crystallise or unmix. VASP then calculated the cells in r²SCAN+rVV10 at one k-point, without spin. A cell counts as relaxed if no force is over 0.15 eV/Å. A learned potential proposes how the ions follow a strain or a field, and directions in which it slides are pinned. That can leave one cell's modulus a fifth too high. The moduli are Voigt's averages, an upper bound. Neighbours are counted within 1.32 times the cation's usual distance to its three nearest anions, and their means are over the cations. The mean bond length averages each kind of bond's median. The formation energy is from the elements' crystals and molecules, whose runs had their own cutoff and k-meshes, with no correction. The electrons' responses are plain r²SCAN's. The spectrum is of independent electrons on a finer mesh, with the empty bands raised by HSE06's shift. Tauc's line is fitted where α is 30,000 to 200,000 per cm, and no gap is given where it ends well below the cells' lowest transitions. The index is at 633 nm, from ε∞ in a finite field, with that spectrum's dispersion.", "check_against_measurements": {"summary": "Against measurements on dense films and bulk glasses of oxides and oxynitrides, this method's mean error, and its root-mean-square error in a change, were: density 1% low and 5% (45 cases); Young's modulus 18% low and 21% (29 cases); index 1% high and 3% (34 cases); dielectric constant κ 3% low and 37% (76 cases); Tauc gap 13% low and 23% (31 cases, and 1 with no value). Over amorphous materials of all sorts, they were 1% high and 2% for 50 bond lengths, and 1% high and 13% for 53 coordination numbers. No formation energy or thermal conductivity was compared.", "properties": {"density": {"bar": "met", "least_change_taken_as_resolved": "12%"}, "Young's modulus": {"bar": "missed, with an error in a change of 21% (23% among films), against a bar of 11% and 64% for predicting no change", "least_change_taken_as_resolved": "26%"}, "refractive index": {"bar": "missed, with an error in a change of 4.1% among films, against a bar of 3.5% and 19% for predicting no change", "least_change_taken_as_resolved": "7%"}, "dielectric constant κ": {"bar": "missed, with an error in a change of 37% (45% among films), against a bar of 15% and 90% for predicting no change", "least_change_taken_as_resolved": "57%"}, "Tauc gap": {"bar": "missed, with an error in a change of 23%, against a bar of 9% and 39% for predicting no change", "least_change_taken_as_resolved": "26%"}, "mean bond length": {"bar": "missed, with an error in a change of 2.7% among films, against a bar of 2% and 22% for predicting no change", "least_change_taken_as_resolved": "4%"}, "mean coordination number": {"bar": "missed, with an error in a change of 13% (15% among films), against a bar of 10% and 69% for predicting no change", "least_change_taken_as_resolved": "17%"}}}, "caution": "Some of these results are doubtful; see the notes after them.", "atoms_in_the_cell": {"Al": 33, "B": 4, "N": 26, "O": 27, "Y": 7}, "density_g_per_cm3": 3.387, "youngs_modulus_gpa": 142.585, "mean_coordination": 4.227, "mean_bond_length_angstrom": 1.925, "formation_energy_ev_per_atom": -2.295, "bulk_modulus_gpa": 125.632, "shear_modulus_gpa": 54.387, "failures": [], "structure_from_the_learned_potential": {"cubic_cell_side_angstrom": 10.502, "positions_angstrom": {"Al": [[9.491, 9.532, 0.864], [9.216, 6.569, 1.742], [0.491, 0.046, 3.546], [1.396, 8.03, 1.919], [8.809, 10.435, 8.662], [4.407, 0.293, 9.864], [7.902, 4.936, 0.366], [8.409, 4.132, 3.347], [6.577, 9.644, 1.567], [2.922, 2.604, 3.267], [4.671, 7.529, 2.405], [6.802, 5.488, 8.004], [8.46, 7.464, 9.512], [6.155, 5.609, 3.005], [6.256, 8.954, 7.701], [2.688, 8.262, 9.639], [10.402, 7.509, 4.357], [5.574, 2.875, 5.057], [5.836, 1.451, 8.016], [2.73, 7.678, 6.18], [3.313, 4.723, 1.836], [0.15, 1.693, 7.521], [0.551, 2.931, 4.68], [1.185, 10.473, 0.278], [8.297, 2.767, 8.91], [8.339, 3.453, 6.172], [2.238, 5.35, 5.216], [3.71, 6.143, 8.07], [7.072, 8.32, 4.604], [0.843, 4.921, 2.512], [5.374, 6.094, 5.389], [5.517, 7.08, 10.015], [4.307, 3.449, 8.121]], "B": [[3.131, 8.816, 4.04], [8.055, 6.182, 5.499], [1.972, 3.428, 7.272], [8.223, 0.065, 2.793]], "N": [[10.159, 10.064, 9.785], [3.214, 9.262, 5.285], [0.544, 9.659, 1.91], [2.445, 4.54, 3.459], [1.6, 1.482, 4.058], [7.655, 1.258, 8.07], [7.771, 5.503, 2.213], [7.136, 6.191, 9.717], [7.723, 3.187, 0.049], [1.181, 6.908, 5.49], [1.591, 3.824, 5.966], [2.227, 7.617, 7.985], [1.94, 1.975, 7.649], [0.262, 6.736, 2.682], [3.747, 6.139, 6.126], [8.143, 0.198, 1.344], [6.914, 6.268, 6.372], [10.159, 3.649, 3.128], [3.051, 8.244, 2.813], [2.815, 10.03, 10.101], [5.737, 7.206, 3.885], [4.908, 2.422, 6.72], [4.659, 2.159, 9.473], [2.593, 4.345, 8.332], [8.65, 7.324, 4.917], [7.247, 9.713, 3.374]], "O": [[7.253, 2.379, 5.331], [4.746, 5.75, 1.863], [0.991, 1.674, 0.8], [3.732, 2.995, 1.635], [5.66, 4.556, 4.38], [5.238, 10.289, 8.321], [5.706, 8.126, 1.037], [4.346, 2.023, 4.123], [7.796, 8.915, 8.67], [8.714, 7.956, 0.749], [5.316, 7.635, 8.309], [5.419, 0.239, 0.839], [6.782, 9.348, 6.076], [9.26, 0.77, 3.455], [1.792, 4.715, 0.871], [5.147, 4.973, 8.299], [9.648, 5.438, 0.383], [1.444, 7.572, 0.228], [9.789, 6.945, 8.518], [0.05, 9.296, 4.728], [3.773, 6.733, 9.958], [7.368, 2.856, 2.721], [7.901, 4.077, 7.743], [9.9, 0.043, 7.163], [10.052, 2.626, 8.894], [8.485, 4.837, 5.07], [9.789, 2.4, 5.986]], "Y": [[0.935, 5.821, 9.515], [0.162, 8.317, 7.128], [8.291, 0.449, 5.564], [5.935, 2.328, 1.143], [3.15, 1.062, 5.861], [2.354, 2.648, 10.023], [9.404, 2.201, 1.352]]}}, "structure_relaxed_by_dft": {"cubic_cell_side_angstrom": 10.487, "positions_angstrom": {"Al": [[9.481, 9.513, 0.856], [9.208, 6.558, 1.754], [0.483, 0.056, 3.538], [1.392, 8.024, 1.922], [8.788, 10.405, 8.651], [4.405, 0.293, 9.848], [7.893, 4.929, 0.368], [8.402, 4.13, 3.355], [6.571, 9.638, 1.559], [2.918, 2.606, 3.261], [4.67, 7.517, 2.395], [6.802, 5.476, 7.993], [8.452, 7.456, 9.506], [6.146, 5.588, 3.006], [6.234, 8.927, 7.685], [2.691, 8.243, 9.639], [10.379, 7.513, 4.361], [5.575, 2.864, 5.04], [5.824, 1.444, 7.999], [2.729, 7.674, 6.179], [3.309, 4.718, 1.824], [0.14, 1.682, 7.505], [0.543, 2.922, 4.677], [1.176, 10.448, 0.266], [8.283, 2.764, 8.898], [8.332, 3.441, 6.159], [2.229, 5.356, 5.212], [3.714, 6.153, 8.063], [7.043, 8.318, 4.584], [0.852, 4.923, 2.514], [5.366, 6.088, 5.39], [5.507, 7.062, 10.006], [4.305, 3.451, 8.109]], "B": [[3.139, 8.808, 4.035], [8.045, 6.187, 5.488], [1.964, 3.427, 7.247], [8.209, 0.074, 2.781]], "N": [[10.154, 9.997, 9.748], [3.221, 9.252, 5.285], [0.538, 9.653, 1.904], [2.456, 4.545, 3.455], [1.596, 1.488, 4.044], [7.644, 1.251, 8.066], [7.765, 5.49, 2.213], [7.126, 6.181, 9.707], [7.705, 3.182, 0.049], [1.171, 6.909, 5.497], [1.565, 3.835, 5.952], [2.234, 7.615, 7.984], [1.928, 1.965, 7.62], [0.27, 6.732, 2.691], [3.736, 6.132, 6.12], [8.141, 0.2, 1.329], [6.91, 6.271, 6.368], [10.154, 3.652, 3.132], [3.052, 8.24, 2.803], [2.812, 10.015, 10.085], [5.725, 7.188, 3.877], [4.909, 2.429, 6.708], [4.657, 2.149, 9.45], [2.593, 4.33, 8.319], [8.618, 7.319, 4.868], [7.228, 9.715, 3.369]], "O": [[7.248, 2.364, 5.32], [4.75, 5.734, 1.851], [0.981, 1.662, 0.777], [3.714, 2.988, 1.624], [5.654, 4.549, 4.387], [5.227, 10.269, 8.304], [5.704, 8.118, 1.032], [4.348, 2.019, 4.102], [7.765, 8.894, 8.664], [8.704, 7.939, 0.757], [5.285, 7.613, 8.299], [5.41, 0.24, 0.836], [6.763, 9.334, 6.066], [9.246, 0.786, 3.447], [1.786, 4.712, 0.871], [5.146, 4.968, 8.287], [9.638, 5.42, 0.399], [1.445, 7.56, 0.235], [9.766, 6.913, 8.501], [0.029, 9.301, 4.726], [3.763, 6.71, 9.956], [7.357, 2.856, 2.724], [7.899, 4.068, 7.729], [9.877, 0.035, 7.157], [10.032, 2.61, 8.884], [8.477, 4.829, 5.067], [9.776, 2.386, 5.98]], "Y": [[0.931, 5.8, 9.498], [0.179, 8.312, 7.147], [8.29, 0.436, 5.546], [5.918, 2.331, 1.152], [3.149, 1.06, 5.861], [2.352, 2.636, 9.995], [9.395, 2.219, 1.36]]}}, "notes_on_the_results": {"known_limit": "Over the 6 cells of amorphous Al₇₄Y₁₆B₁₀ oxynitride with 49% N, 5 of the 26 B atoms have only two neighbours. The learned potential's fast quench often leaves such atoms, so boron's coordination here, and the properties that depend on it, needn't be a real glass's."}, "run_times": ["melt and quench on the learned potential PET-MAD-S 1.6 (with VASP's single points, to correct its pressure), 6 runs (97 atoms): 5,941 to 8,446 s each on 4 vCPUs (AMD EPYC).", "r²SCAN+rVV10 relaxation in VASP, 6 runs (97 atoms): 271 to 492 s each on 16 vCPUs (AMD EPYC).", "r²SCAN response to a field in VASP, 4 runs (97 atoms): 723 to 1,318 s each on 16 vCPUs (AMD EPYC, Intel Xeon).", "r²SCAN+rVV10 force constants in VASP, 4 runs (97 atoms): 376 to 668 s each on 16 vCPUs (AMD EPYC, Intel Xeon).", "r²SCAN+rVV10 elastic constants in VASP, 6 runs (97 atoms): 492 to 948 s each on 16 vCPUs (AMD EPYC, Intel Xeon).", "HSE06 levels in VASP, 4 runs (97 atoms): 125 to 189 s each on 16 vCPUs (AMD EPYC, Intel Xeon).", "r²SCAN optical spectrum in VASP, 4 runs (97 atoms): 382 to 626 s each on 16 vCPUs (AMD EPYC)."]}